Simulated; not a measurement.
{"fragment": "MoO2(NH3)Br2", "formula": "MoH3NO2Br2", "face": "β-Mo₂N(001)", "about": "Part of a network of reactions for the thermal atomic layer deposition of Mo2N on itself. The slab was cut from the crystal at rev-vdW-DF2's lattice (a = 4.244, c = 7.987 Å), and is 10.3 Å thick, with its lowest 67% of atoms held and Mo and N outermost. In rev-vdW-DF2 it had the lowest surface energy of 12 endings with the film's own formula, of 8 low-index faces that aren't polar, each in its smallest cell. In rev-vdW-DF2's tests of this slab with Cl, CO and an adatom, a finer k-mesh than the energies' moved an energy of adsorption by up to 0.03 eV (1.3%), a wider cell (where the site was the same) by 0.01 eV (0.4%), and more held layers by 0.01 eV (0.6%), where the percentages are of those energies' mean size. In rev-vdW-DF2 3.5% of the bulk crystal's phonon modes are imaginary, down to 125i cm⁻¹, so it may distort, though this slab didn't. By that functional's static energies this ending would take up more N wherever the film is stable, so a lone fragment here binds to a face that would probably be partly covered. Vibrations are taken on a rigid slab, so by the reduced mass the stretch of a bond to one of its N, other than H's, can be a quarter or more too low. The film is taken to be this form of the crystal, though it may grow in another, or be amorphous.", "method": "Plane-wave PAW DFT. rev-vdW-DF2 made the structures and vibrations, from starts that learned potentials proposed, and r²SCAN+rVV10, optB88-vdW and RPBE are single points on those structures. optB88-vdW is close kin to rev-vdW-DF2, so their agreement shows little, and RPBE has no dispersion, so it binds large fragments too weakly. A star marks what is adsorbed. Each fragment is alone in its cell on a clean face, where a film that grows is crowded and rough. Energies are electronic, with no zero-point energy unless they say so. The slab is Mo72N36, with its lowest 72 atoms held, in a cell of 1.08 nm² by 27.5 Å, with a dipole correction. Its k-mesh is 2×2 shifted for structures and 3×3 shifted for energies, which are extrapolated from a Gaussian smearing of 0.2 eV. Each energy had a search for lower electronic states. rev-vdW-DF2's also tested for a magnet, and the other methods have spin only where it found one. Free molecules and solids were relaxed in rev-vdW-DF2 too, in cells and meshes of their own, and each method has one cutoff for them and the slab. Atoms count as bonded within 1.22 times the sum of their covalent radii plus 0.1 Å, and hollows of different stacking aren't told apart. Wavenumbers are with the slab held still, so by the reduced mass the stretch of a bond to one of its atoms is too low, by up to about half where that atom is much the lighter.", "search": "The learned potential PET-MAD relaxed 112 starts, which were made by docking it at random sites. It then tried 96 changes to the lowest. Another learned potential relaxed 144 more starts. DFT relaxed 2 of the proposed structures.", "known_errors": ["Against 9 binding energies of H, O and small molecules on Ru, Rh and Ir, derived from measurements, the mean absolute error was 0.33 eV (29% of the mean size) in rev-vdW-DF2, 0.49 (43%) in r²SCAN+rVV10, 0.33 (29%) in optB88-vdW and 0.29 (25%) in RPBE. In rev-vdW-DF2, all of them were too strong. RPBE's error is mostly that of NH₃ and two alkanes, which it binds too weakly or not at all. In rev-vdW-DF2, 7 differences between them of over 0.2 eV (0.61 on average) were 25% off, and 100% had the right sign. So rev-vdW-DF2 missed our pass mark (0.2 eV and 25%, with differences under 50% off and 85% right in sign). Trends between faces are barely tested. No measured case had a halogen, a precursor or a large ligand, or was on Mo or a compound.", "In all 26 whole reactions that were checked against tabulated enthalpies (of metal halides, carbonyls and RuO₄), all four methods put the way from the gaseous precursor to the film too far uphill, by a mean 1.6 to 1.9 eV a molecule (47% to 57% of the mean size). Their spread doesn't show this error, and how it's shared among the steps is unknown.", "A random 75 early fragments were searched again, about three times as hard and from another seed. In rev-vdW-DF2 that found a state over 0.1 eV lower (3% of a mean formation energy) in 6 of them, by at most 0.8 eV. The larger ones among them had had about 50 to 65 starts on PET-MAD, where later ones have 112."], "first_starts_that_became_something_else_on_PET-MAD": {"MoO2(NH3)Br* + Br*": 49, "MoO2Br* + NH3* + Br*": 10, "MoO2(NH3)* + 2 Br*": 8, "MoO2Br2* + NH3*": 4, "others": 1}, "formation_energy_eV": {"reaction": "Mo(solid) + 2 HBr(g) + NH3(g) + 2 H2O(g) → MoO2(NH3)Br2* + 3 H2(g)", "rev-vdW-DF2": -7.25, "r²SCAN+rVV10": -7.84, "optB88-vdW": -7.63, "RPBE": -5.17, "range": "2.67 eV, 38% of their mean size (0.59 eV without RPBE)", "signs": "agree"}, "in_rev-vdW-DF2": {"bonded": "Mo to 4 Mo; Br to 1 Mo (×2); O to 1 Mo (×2)", "bonds_to_the_slab_Å": {"Mo1–Mo(s)": [2.72, 2.77, 2.92, 3.01], "Br2–Mo(s)": [2.63], "Br3–Mo(s)": [2.62], "O8–Mo(s)": [1.99], "O9–Mo(s)": [1.97]}, "own_bonds_Å": {"Mo1–Br2": 2.71, "Mo1–Br3": 2.71, "Mo1–N4": 2.29, "N4–H5": 1.02, "N4–H6": 1.02, "N4–H7": 1.02, "Mo1–O8": 1.85, "Mo1–O9": 1.88}, "bader_charge_e": -1.36, "bader_charges_e": {"Mo1": 1.49, "Br2": -0.54, "Br3": -0.53, "N4": -1.02, "H5": 0.39, "H6": 0.38, "H7": 0.4, "O8": -0.95, "O9": -0.97}, "work_function_eV": {"clean": 4.15, "with_it": 3.54}, "d_band_centre_of_the_bonded_atoms_when_clean_eV": -0.3, "largest_move_of_a_slab_atom_Å": 0.15, "wavenumbers_cm-1": "58 70 83 97 114 128 130 140 144 161 167 216 247 305 355 448 484 589 592 652 669 1126 1585 1603 3343 3457 3482", "poses_and_their_eV_above_it_on_the_structures_mesh": [["Mo to 4 Mo; Br to 1 Mo (×2); O to 1 Mo (×2)", 0.0], ["Mo to 4 Mo; Br to 1 Mo (×2); O to 1 Mo (×2)", 0.66]], "structure_Å": "Mo1 0.00 0.00 1.75; Br2 -1.77 1.96 2.37; Br3 1.82 1.92 2.34; N4 0.01 -0.42 4.00; H5 -0.83 -0.97 4.20; H6 0.04 0.38 4.62; H7 0.83 -1.01 4.16; O8 -1.40 -1.21 1.75; O9 1.44 -1.21 1.82; Mo(s) -1.45 -1.28 -0.24; Mo(s) 1.53 1.65 -0.25; Mo(s) -1.40 1.64 -0.21; Mo(s) 1.47 -1.27 -0.15"}, "run_times": ["a search for a fragment's poses with the learned potential PET-MAD (117 atoms): 1,673 s on 16 vCPUs (Intel Xeon).", "relaxations with a learned potential, and not DFT (117 atoms): 30 s on one shared H100.", "rev-vdW-DF2 relaxation of a slab, 3 runs (108 to 117 atoms): 56 to 686 s each on 16 vCPUs (AMD EPYC, Intel Xeon).", "rev-vdW-DF2 single point on a slab, with a search for lower electronic states, 3 runs (108 to 117 atoms): 31 to 1,487 s each on 16 vCPUs (AMD EPYC, Intel Xeon).", "r²SCAN+rVV10 single point on a slab, with a search for lower electronic states, 2 runs (108 to 117 atoms): 227 to 250 s each on 16 vCPUs (AMD EPYC).", "optB88-vdW single point on a slab, with a search for lower electronic states, 2 runs (108 to 117 atoms): 95 to 125 s each on 16 vCPUs (AMD EPYC, Intel Xeon).", "RPBE single point on a slab, with a search for lower electronic states, 2 runs (108 to 117 atoms): 122 to 126 s each on 16 vCPUs (Intel Xeon).", "rev-vdW-DF2 force constants of an adsorbate by finite differences in the DFT code, 2 runs (117 atoms): 628 to 765 s each on 16 vCPUs (AMD EPYC)."]}